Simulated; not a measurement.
{"formula": "Ba2TiO4", "space_group": "P2_1/c", "property": "point defect", "of": {"defect": "Cr on Ti's site"}, "method": {"name": "HSE06 supercell at one k-point, with the atoms relaxed from where r²SCAN left them after a search in PBEsol, and corrected for its size, with r²SCAN's changes of energy in a larger supercell of 112 atoms", "program": "VASP 6.6.1, with our DFT code for the band gap and the permittivities, and pydefect 0.10.1 for the correction", "known_error": "Twelve levels of V to Ni in five semiconductors, none an oxide or halide, lay 0.2 eV too near the valence band on average and up to 0.75; those tests had no larger supercell and no relaxation in the hybrid."}, "notes": ["Charges from +2 to −4 were calculated, in a supercell of 56 atoms whose images lie 9.8 Å apart. There, at one mean-value k-point, away from Γ, VASP relaxed 60 defect structures with PBEsol, and then, with r²SCAN, the best at each charge that the defect held. A relaxation stops, often at its first step in the second functional, once it is predicted to gain under 4 meV more in the first or 8 meV in the second, and that gain is counted. One that runs out of steps may have up to 50 meV left. The size correction (after Kumagai and Oba) uses a static permittivity of 13.0 to 16.5 by axis.", "Only the nearest neighbours are listed, so longer bonds may be left out.", "The remaining notes are on the crystal's structure and ground state.", "In a wide-gap oxide of Ti, V, Nb, Ta, Mo or W, the gap in r²SCAN is typically 0 to 15% below the measured edge of absorption, by our tests."], "caution": "Some of these results are doubtful; see the notes after them.", "values": {"host_band_gap_eV": 5.76, "stable_charges": [2, 1, 0, -1, -2, -4], "further_charges_may_be_stable": true, "transition_levels": [{"charges": "+2/+1", "above_valence_band_eV": 1.47, "below_conduction_band_eV": 4.29}, {"charges": "+1/0", "above_valence_band_eV": 2.42, "below_conduction_band_eV": 3.35}, {"charges": "0/-1", "above_valence_band_eV": 4.4, "below_conduction_band_eV": 1.37}, {"charges": "-1/-2", "above_valence_band_eV": 4.98, "below_conduction_band_eV": 0.78}, {"charges": "-2/-4", "above_valence_band_eV": 5.56, "below_conduction_band_eV": 0.21}], "capture_of_a_carrier": {"charge_before": 1, "captures": "electron", "zero_phonon_line_eV": 3.35, "relaxation_energy_eV": 1.12, "mean_phonon_energy_meV": 91, "huang_rhys_factor": 12.4, "classical_barrier_to_nonradiative_capture_eV": 1.1, "emission_peak_if_radiative_eV": 2.23, "emission_width_at_300_K_eV": 0.78}}, "structure": {"cell": {"a": 6.148, "b": 7.682, "c": 11.873, "beta": 117.45}, "sites": [["Ba", "4e", 0.0251, -0.0011, 0.3007], ["Ba", "4e", 0.3069, 0.1594, 0.0743], ["Ti", "4e", 0.3434, 0.72, 0.0828], ["O", "4e", 0.1424, 0.6755, 0.6375], ["O", "4e", 0.2591, 0.6813, 0.4281], ["O", "4e", 0.2791, 0.0091, 0.5655], ["O", "4e", 0.3336, 0.2397, 0.8116]], "relaxed_in": "r²SCAN", "starting_structure": "a measured one from the Crystallography Open Database"}, "ground_state": {"method": "r²SCAN", "program": "our DFT code", "energy_above_hull_meV_per_atom": 0, "magnetic_order": "none"}, "notes_on_the_results": {"notes": ["VASP then relaxed the perfect cell and seven of the defect's structures in HSE06, on the same lattice. The perfect cell's atoms moved by up to 0.03 Å, which gained 0.06 eV, and the defect's structures were given the same moves beforehand. The valence-band top is the perfect cell's highest level, moved by r²SCAN's step from its k-point to the true top. The gap of 5.76 eV is HSE06's by our DFT code on r²SCAN's structure, plus the 0.03 eV by which relaxing widened it at the cell's k-point.", "With r²SCAN, VASP also relaxed the states that are stable or nearly so in a larger supercell, of 112 atoms whose images lie 13.1 Å apart, and corrected them likewise. That changed their energies by −0.01 eV at +2, −0.02 eV at +1, −0.01 eV at 0, −0.04 eV at −1, −0.09 eV at −2, −0.08 eV at −3 and −0.42 eV at −4. HSE06 wasn't run in that cell, and its energies at those charges are given the same changes. A still larger cell might move a level by up to as much again, either way.", "As the Fermi level rises through the gap, the defect's charge goes from +2 to +1, then 0, then −1, then −2, then −4. (+2/+1) lies 1.47 eV above the valence-band top and 4.29 eV below the conduction-band bottom. (+1/0) lies 2.42 eV above the valence-band top and 3.35 eV below the conduction-band bottom. (0/−1) lies 4.40 eV above the valence-band top and 1.37 eV below the conduction-band bottom. (−1/−2) lies 4.98 eV above the valence-band top and 0.78 eV below the conduction-band bottom. (−2/−4) lies 5.56 eV above the valence-band top and 0.21 eV below the conduction-band bottom. It takes more than one electron at once, but there the charge −3 lies 0.07 eV higher, so near that a negative U isn't shown.", "Counting from the valence-band top, the study from r²SCAN's energies, in HSE06's gap of 5.73 eV on r²SCAN's structure, has (+2/+1) at 1.89 eV; (+1/0) at 2.75 eV; (0/−1) at 4.65 eV; (−1/−2) at 5.11 eV; (−2/−4) at 5.43 eV.", "At a charge of +2, it has 4 O at 1.61 to 1.64 Å, where Ti had 4 O at 1.78 to 1.82 Å. At a charge of +1, with one unpaired electron and 97% of the atoms' spin on one Cr, it has 4 O at 1.67 to 1.70 Å, where Ti had 4 O at 1.78 to 1.82 Å. At a charge of 0, with two unpaired electrons and 95% of the atoms' spin on one Cr, it has 4 O at 1.73 to 1.79 Å, where Ti had 4 O at 1.78 to 1.82 Å. At a charge of −1, with three unpaired electrons and 95% of the atoms' spin on one Cr, it has 4 O at 1.84 to 1.96 Å, where Ti had 4 O at 1.78 to 1.82 Å. At a charge of −2, with four unpaired electrons and 95% of the atoms' spin on one Cr, it has 4 O at 1.94 to 2.03 Å, where Ti had 4 O at 1.78 to 1.82 Å.", "The defect's own relaxation in HSE06 gained 0.02 eV at +2, 0.02 eV at +1, 0.02 eV at 0, 0.03 eV at −1, 0.05 eV at −2, 0.06 eV at −3 and 0.05 eV at −4.", "At a charge of +1 the defect can capture an electron from the conduction-band bottom, which frees 3.35 eV. The atoms then move, by 2.7 amu^½ Å in mass-weighted distance, and give 1.12 eV to phonons, so the emission peaks at 2.23 eV. Of that relaxation, 0.42 eV is the correction for the cell's size, mostly for the ions' polarisation beyond it. The motion and its forces are only those within the cell. By the forces that set off that motion, the phonons' mean energy is 91 meV, and so the Huang–Rhys factor is 12. That makes the band 0.75 eV wide at half its height in the cold, and 0.78 eV at 300 K. The two states' parabolas cross 1.1 eV up, which is the classical barrier to capture without light. Any error in HSE06's gap passes into these energies. Stiff modes rule the phonons' mean energy, so the Huang–Rhys factor is a lower bound. This isn't the light of a transition within Cr's own d or f shells, which wasn't calculated. In our one test, HSE06 put the emission of C in GaN 0.6 eV too low.", "At a charge of 0 and −3 at least one starting structure didn't settle, or rearranged the whole cell, and is left out. Where Cr has a partly filled d or f shell, its levels are less sure, since its starting structures and spins come from semilocal functionals, and a hybrid too can misplace such a shell. That near the conduction-band bottom, and at so high a charge, (−2/−4) may not lie in the gap at all, given the error of the correction for the cell's size.", "In the study in r²SCAN, the last electron at a charge of −2 and −4 is bound hardly more deeply, if at all, than one that traps itself in the perfect crystal, which gains 0.67 eV with its self-interaction avoided. So it may belong or pass to the host, and those charges may not be stable. In such a compound of Ti, HSE06's gap may be too wide as well as too narrow, and the levels' depths err with it."]}, "run_times": {"this_property": ["Our DFT code, r²SCAN single point (28 atoms, 24 k-points): 14 s on 4 vCPUs (AMD EPYC).", "Our DFT code, HSE06 single point with band energies (28 atoms, 12 k-points, bands at 7 k-points): 4.8 min on 16 vCPUs (AMD EPYC).", "Our DFT code, r²SCAN single point with band energies (28 atoms, 40 k-points, bands at 4 k-points): 10 s on 16 vCPUs (AMD EPYC).", "Our DFT code, r²SCAN DFPT Γ-point phonons, permittivity and Born charges with their ground state (28 atoms, 24 k-points, further k-points of its own for the field's response): 1.8 min on 16 vCPUs (AMD EPYC).", "pydefect, finite-size charge corrections, 60 runs: 2 to 5 s each on 4 vCPUs, summing to 2.3 min.", "Its runs, timed or not, include those on the perfect crystal, and the semilocal search for the defect's structures."]}}